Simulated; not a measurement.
{"formula": "FeBO3", "space_group": "R-3c", "property": "the band gap in LAK, TASK, mTASK or HLE17, semilocal stand-ins for a hybrid", "method": {"name": "a meta-GGA made for gaps, starting from the crystal as relaxed in r²SCAN+U (U = 2.5 eV on Fe)", "program": "VASP 6.6.1", "settings": {"functional": "TASK"}, "run_in": "TASK", "in_general": "Each meta-GGA is self-consistent on the ground state's structure and magnetic order, without spin–orbit coupling. In our tests against measured gaps, mean errors for s–p semiconductors and wide-gap insulators were: TASK +0.1 and −0.5 eV, mTASK +0.4 and +0.5, LAK −0.2 and −2.4, HLE17 −0.3 and −1.7, and r²SCAN −0.6 and −2.5. All were low for oxides with empty d shells, and TASK averaged −0.7 in oxides and fluorides. VASP gives the levels, and our own scripts find the band edges. Any check in GPAW calls Libxc through a wrapper of our own for LAK and HLE17, and makes some of its PAW files afresh."}, "values": {"band_gap_in_TASK_in_eV": 2.45, "excess_of_the_least_direct_gap_over_the_band_gap_in_TASK_in_eV": 0}, "structure": {"cell": {"a": 4.633, "c": 14.535}, "sites": [["Fe", "6b", 0, 0, 0], ["B", "6a", 0, 0, 0.25], ["O", "18e", 0.2972, 0, 0.25]], "relaxed_in": "r²SCAN+U (U = 2.5 eV on Fe)", "starting_structure": "a measured one from the Crystallography Open Database"}, "notes_on_the_results": {"notes": ["Band gap in TASK, by VASP, on the structure and in the magnetic order that r²SCAN+U gave: 2.45 eV, direct, at the zone-boundary point k = (0.5, 0, 0.5). Here k is in the reciprocal axes of the conventional cell.", "Band gap in r²SCAN+U itself, by our DFT code in the ground state: 2.63 eV, direct, at the zone-boundary point k = (0.5, 0, 0.5).", "Moments within atomic spheres in TASK: Fe 4.10 μB (r²SCAN+U has 4.05)."]}, "run_times": {"this_calculation": ["VASP, TASK ground state and band-edge search, including its r²SCAN start (10 atoms, 100 k-points, spin-polarised): 6.5 min on 16 vCPUs (Intel Xeon)."]}}